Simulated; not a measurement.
{"formula": "BaCa2(AsO4)2", "space_group": "R-3", "property": "Seebeck coefficient against doping and temperature", "of": {"carriers": "electrons"}, "method": {"name": "Boltzmann equation at a constant relaxation time, on HSE06's bands with spin–orbit coupling, as our own script fitted them to its levels and r²SCAN's", "program": "The DFT code and BoltzTraP2 26.3.1", "known_error": "In our only tests with gaps over 1 eV in r²SCAN, on three oxides and TiCoSb, whose gaps reach 2.2 eV, it fell short of all 14 measured coefficients, typically by a third."}, "notes": ["BoltzTraP2 interpolated the bands from 113 k-points that symmetry leaves distinct, and misses further points near the edges by about 2 meV.", "Each mass is that of one parabolic band with as many electrons and the same conductivity or Seebeck coefficient.", "The values without an axis are for grains of all orientations side by side.", "While one sign of carrier conducts, the coefficient depends on how the relaxation time changes with energy, and not on its length. The second set of values has scattering in proportion to the density of states, which in doped crystals missed measurements by more, nearly always falling short, and sometimes had the wrong sign.", "The highest power factor is sought among the dopings of 10¹⁷ to 10²¹ per cm³ that give the coefficient the carriers' own sign, and leave the Fermi level within 0.5 eV of the gap.", "Doping only moves the Fermi level in the static crystal's bands, which is crude at 10²¹ per cm³. Phonon drag and polarons are left out, and whether the crystal can be so doped or so heated isn't calculated.", "The remaining notes are on the crystal's structure and ground state.", "The gap in r²SCAN is typically 20 to 30% too narrow, by our tests."], "caution": "Some of these results are doubtful; see the notes after them.", "structure": {"cell": {"a": 5.529, "c": 19.916}, "sites": [["Ba", "3a", 0, 0, 0], ["Ca", "6c", 0, 0, 0.2009], ["As", "6c", 0, 0, 0.4111], ["O", "6c", 0, 0, 0.3266], ["O", "18f", 0.0118, 0.4243, 0.227]], "relaxed_in": "r²SCAN", "starting_structure": "a calculated one, made by putting other elements into a structure from the Materials Project or the Crystallography Open Database and relaxing it with the learned potential PET-OMat"}, "values": {"net_doping_per_cm3": [1e+18, 1e+19, 1e+20, 1e+21], "seebeck_coefficient_microvolt_per_K": {"300 K": [-384, -195, -60, null], "600 K": [-475, -280, -112, null], "900 K": [-529, -333, -152, null]}, "seebeck_coefficient_with_scattering_by_density_of_states_microvolt_per_K": {"300 K": [-335, -152, -37, null], "600 K": [-425, -232, -75, null], "900 K": [-477, -282, -108, null]}, "seebeck_coefficient_by_axis_microvolt_per_K": {"a": {"300 K": [-384, -196, -60, null], "600 K": [-475, -280, -112, null], "900 K": [-529, -332, -152, null]}, "c": {"300 K": [-383, -195, -61, null], "600 K": [-475, -281, -112, null], "900 K": [-530, -333, -152, null]}}, "conductivity_over_relaxation_time_1e18_per_ohm_m_s": {"300 K": [0.064, 0.64, 6.0, null], "600 K": [0.062, 0.62, 5.9, null], "900 K": [0.06, 0.6, 5.7, null]}, "conductivity_over_relaxation_time_by_axis_1e18_per_ohm_m_s": {"a": {"300 K": [0.064, 0.64, 6.0, null], "600 K": [0.062, 0.62, 5.9, null], "900 K": [0.06, 0.59, 5.7, null]}, "c": {"300 K": [0.065, 0.64, 6.0, null], "600 K": [0.062, 0.62, 5.9, null], "900 K": [0.06, 0.6, 5.8, null]}}, "fermi_level_above_the_conduction_band_bottom_eV": {"300 K": [-0.05, 0.02, 0.17, null], "600 K": [-0.16, -0.03, 0.16, null], "900 K": [-0.28, -0.1, 0.14, null]}, "conductivity_mass_in_electron_masses": {"300 K": [0.44, 0.44, 0.47, null], "600 K": [0.45, 0.46, 0.48, null], "900 K": [0.47, 0.47, 0.49, null]}, "seebeck_mass_in_electron_masses": {"300 K": [0.43, 0.43, 0.44, null], "600 K": [0.43, 0.43, 0.44, null], "900 K": [0.44, 0.44, 0.45, null]}, "highest_power_factor_over_relaxation_time_1e10_W_per_m_K2_s": {"300 K": 2.7, "600 K": 7.5, "900 K": 13}, "doping_at_that_power_factor_per_cm3": {"300 K": 3e+19, "600 K": 7e+19, "900 K": 1e+20}, "seebeck_coefficient_at_that_power_factor_microvolt_per_K": {"300 K": -128, "600 K": -135, "900 K": -137}, "gap_of_these_bands_eV": 5.98}, "ground_state": {"method": "r²SCAN", "program": "dft", "energy_above_hull_meV_per_atom": 19, "magnetic_order": "none"}, "notes_on_the_results": {"notes": ["The bands are r²SCAN's, corrected by a fit to HSE06's own levels at 36 k-points. Near the edges the fit misses a point that is left out of it by about 2 meV, on average.", "The bands have a gap of 5.98 eV, against a gap of 4.85 eV in r²SCAN with spin–orbit coupling.", "Within 0.3 eV of their bottom, the conduction bands have minima at Γ (one valley).", "A null Seebeck coefficient at one doping is where the Fermi level would lie over 0.5 eV beyond the gap, which wasn't calculated."]}, "run_times": {"this_property": ["r²SCAN+SOC single point with band energies, 5 runs (13 atoms, 4×4×4 k-mesh): from 4 s (bands at 5 k-points) to 16 s (bands at 9 k-points) on 16 vCPUs, summing to 53 s.", "Gaussian-process model of a hybrid's correction to the bands, 3 runs: 1 to 2 s each on 4 vCPUs (AMD EPYC), summing to 4 s.", "HSE06+SOC single point with band energies, 2 runs (13 atoms, 25 k-points, light settings): 2.2 min (bands at 13 k-points) and 2.4 min (bands at 18 k-points) on 16 vCPUs (Intel Xeon).", "BoltzTraP2, band interpolation and Boltzmann transport (13 atoms, 11 bands, 113 irreducible k-points): 7 s on 4 vCPUs (AMD EPYC).", "BoltzTraP2, band interpolation and search for valleys (13 atoms, 11 bands, 113 irreducible k-points): 3 s on 4 vCPUs (AMD EPYC).", "Together these used 89 vCPU-minutes."]}}